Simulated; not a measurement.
{"formula": "Mg4Rh7Sb6", "space_group": "Im-3m", "property": "electric field gradients and quadrupole couplings", "method": {"name": "r²SCAN", "program": "dft", "known_error": "In our tests on 74 crystals, 83 quadrupole couplings of various elements lay typically 10% from the measured ones, and within 25% four times in five, though small ones can be far off."}, "notes": ["The gradients are for atoms at rest. Vzz is the tensor's principal value of largest size. A coupling is the size of eQVzz/h, for the isotope's tabulated quadrupole moment Q (Stone, IAEA, INDC(NDS)-0833, 2021). A site's number counts its element's sites in the structure's order.", "Spin–orbit coupling is left out, which can move the gradients at and beside Sb. In our tests it moved some heavy elements' by next to nothing, and Bi's in Bi₂Se₃ by over half."], "caution": "Some of these results are doubtful; see the notes after them.", "structure": {"cell": {"a": 8.503}, "sites": [["Mg", "8c", 0.25, 0.25, 0.25], ["Rh", "2a", 0, 0, 0], ["Rh", "12d", 0.25, 0, 0.5], ["Sb", "12e", 0.3135, 0, 0]], "relaxed_in": "r²SCAN", "starting_structure": "a guess, made by putting other elements into another crystal's structure, and relaxing or resizing it with learned potentials"}, "values": {"sites": {"Mg": {"Vzz_1e21_V_per_m2": 2.56, "asymmetry": 0.0, "isotope": "25Mg", "quadrupole_coupling_size_MHz": 12.3, "highest_NQR_line_MHz": 3.7}, "Rh1": {"Vzz_1e21_V_per_m2": 0.0}, "Rh2": {"Vzz_1e21_V_per_m2": 4.32, "asymmetry": 0.0}, "Sb": {"Vzz_1e21_V_per_m2": -2.1, "asymmetry": 0.0, "Vzz_axis": "along ⟨100⟩ (towards a neighbouring Rh)", "isotope": "121Sb", "quadrupole_coupling_size_MHz": 27.6, "highest_NQR_line_MHz": 8.27}}}, "ground_state": {"method": "r²SCAN", "program": "dft", "energy_above_hull_meV_per_atom": 36, "magnetic_order": "none"}, "notes_on_the_results": {"notes": ["Among the atoms of Sb, Vzz lies along 3 different directions.", "By Löwdin's projections, Sb's p orbital along the axis of Vzz holds 1.17 electrons, and the two across it 1.25 each on average. These counts move charge from anions to cations, so they compare only between sites with like neighbours, and to about 0.03 electron. In our tests an imbalance of under 0.2 electron followed the gradient poorly.", "At Mg and Rh2, a coarser mesh of k-points may change the gradient by up to a quarter, or by 0.04 × 10²¹ V/m² where it is small."]}, "run_times": {"this_property": ["r²SCAN single point with electric field gradients (17 atoms, 9×9×9 k-mesh): 7 s on 16 vCPUs (AMD EPYC).", "r²SCAN single point with electric field gradients (17 atoms, 7×7×7 k-mesh): 27 s on 4 vCPUs (Intel Xeon).", "r²SCAN single point (17 atoms, 7×7×7 k-mesh): 43 s on 4 vCPUs (Intel Xeon).", "Together these used 6.5 vCPU-minutes."]}}